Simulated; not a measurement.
{"formula": "Ca3(BO3)As", "space_group": "P6_3/mmc", "property": "Seebeck coefficient against doping and temperature", "of": {"carriers": "electrons"}, "method": {"name": "Boltzmann equation at a constant relaxation time, on r²SCAN's bands with spin–orbit coupling", "program": "The DFT code and BoltzTraP2 26.3.1", "known_error": "In our only tests with gaps over 1 eV in r²SCAN, on three oxides and TiCoSb, whose gaps reach 2.2 eV, it fell short of all 14 measured coefficients, typically by a third. Our checks add no k-points between the lines that a note describes, so a value can occasionally be off by several times what they show, above all where many bands cross near an edge, as in a supercell."}, "notes": ["Each mass is that of one parabolic band with as many electrons and the same conductivity or Seebeck coefficient.", "The values without an axis are for grains of all orientations side by side.", "While one sign of carrier conducts, the coefficient depends on how the relaxation time changes with energy, and not on its length. The second set of values has scattering in proportion to the density of states, which in doped crystals missed measurements by more, nearly always falling short, and sometimes had the wrong sign.", "Doping only moves the Fermi level in the static crystal's bands, which is crude at 10²¹ per cm³. Phonon drag and polarons are left out, and whether the crystal can be so doped or so heated isn't calculated.", "The remaining notes are on the crystal's structure and ground state.", "The gap in r²SCAN is typically 20 to 30% too narrow, by our tests."], "caution": "Some of these results are doubtful; see the notes after them.", "values": {"net_doping_per_cm3": [1e+18, 1e+19, 1e+20, 1e+21], "seebeck_coefficient_microvolt_per_K": {"300 K": [-487, -309, -181, -75], "600 K": [-672, -476, -290, -135], "900 K": [-747, -549, -354, -175]}, "seebeck_coefficient_with_scattering_by_density_of_states_microvolt_per_K": {"300 K": [-329, -142, -8, -15], "600 K": [-491, -294, -117, -33], "900 K": [-588, -391, -201, -67]}, "seebeck_coefficient_by_axis_microvolt_per_K": {"a": {"300 K": [-491, -314, -184, -78], "600 K": [-677, -480, -294, -138], "900 K": [-749, -551, -356, -175]}, "c": {"300 K": [-464, -286, -161, -48], "600 K": [-642, -445, -261, -116], "900 K": [-730, -532, -339, -174]}}, "conductivity_over_relaxation_time_1e18_per_ohm_m_s": {"300 K": [0.056, 0.52, 4.1, 29], "600 K": [0.034, 0.34, 3.2, 26], "900 K": [0.026, 0.26, 2.5, 22]}, "conductivity_over_relaxation_time_by_axis_1e18_per_ohm_m_s": {"a": {"300 K": [0.069, 0.65, 5.2, 39], "600 K": [0.044, 0.44, 4.2, 34], "900 K": [0.034, 0.34, 3.3, 29]}, "c": {"300 K": [0.029, 0.26, 1.9, 10], "600 K": [0.014, 0.14, 1.3, 8.3], "900 K": [0.0095, 0.094, 0.91, 7.2]}}, "fermi_level_above_the_conduction_band_bottom_eV": {"300 K": [-0.06, 0.0, 0.08, 0.2], "600 K": [-0.23, -0.11, 0.01, 0.17], "900 K": [-0.44, -0.26, -0.08, 0.13]}, "conductivity_mass_in_electron_masses": {"300 K": [0.5, 0.54, 0.69, 0.96], "600 K": [0.82, 0.83, 0.88, 1.1], "900 K": [1.1, 1.1, 1.1, 1.3]}, "seebeck_mass_in_electron_masses": {"300 K": [0.95, 1.1, 1.7, 2.6], "600 K": [2.0, 2.0, 2.2, 2.6], "900 K": [2.4, 2.4, 2.4, 2.6]}, "highest_power_factor_over_relaxation_time_1e10_W_per_m_K2_s": {"300 K": 17, "600 K": 47, "900 K": 67}, "doping_at_that_power_factor_per_cm3": {"300 K": 5e+20, "600 K": 1e+21, "900 K": 1e+21}, "seebeck_coefficient_at_that_power_factor_microvolt_per_K": {"300 K": -104, "600 K": -138, "900 K": -175}, "gap_of_these_bands_eV": 2.79}, "structure": {"cell": {"a": 5.072, "c": 12.116}, "sites": [["Ca", "2b", 0, 0, 0.25], ["Ca", "4f", "1/3", "2/3", 0.6057], ["B", "2c", "1/3", "2/3", 0.25], ["As", "2a", 0, 0, 0], ["O", "6h", 0.4891, 0.9782, 0.25]], "relaxed_in": "r²SCAN", "starting_structure": "a calculated one, made by putting other elements into a structure from the Materials Project or the Crystallography Open Database and relaxing it with the learned potential PET-OMat"}, "ground_state": {"method": "r²SCAN", "program": "dft", "energy_above_hull_meV_per_atom": 0, "magnetic_order": "none"}, "notes_on_the_results": {"notes": ["The bands have a gap of 2.79 eV, against a gap of 2.85 eV without spin–orbit coupling.", "The sums count the calculated bands' states within 1.2 eV of the band edges, with BoltzTraP2's limit on the Fermi function's argument (fd._FD_XMAX) set to 60. For the second set, our script finds the mean squared velocity at each energy in bins of 0.005 meV, on up to eight randomly shifted k-meshes.", "BoltzTraP2 interpolated the bands from 210 k-points that symmetry leaves distinct, and misses further points near the edges by about 2 meV. The crystal's lattice planes lie up to 12.1 Å apart, so each k-point near a band edge was put on a line of 12 across the zone, at right angles to those planes. As a check, the sums were repeated with lines of half as many, and with a Fourier series that is smoother from one line to the next, each time with other random shifts. That changes the given tables of Seebeck coefficients and conductivities by 3% or less, with a coefficient's size taken as at least 86 μV/K and at most 500.", "The highest power factor is sought among the dopings of 10¹⁷ to 10²¹ per cm³ that give the coefficient the carriers' own sign, and leave the Fermi level within 0.5 eV of the gap. At 900 K it is still rising at one of those limits."]}, "run_times": {"this_property": ["r²SCAN+SOC single point with band energies, 3 runs (16 atoms, 50 k-points): from 10 s (bands at 6 k-points) to 41 s (bands at 94 k-points) on 16 vCPUs (AMD EPYC), summing to 62 s.", "r²SCAN+SOC single point with band energies (16 atoms, 50 k-points, bands at 128 k-points): 2.4 min on 16 vCPUs (Intel Xeon).", "BoltzTraP2, band interpolation and Boltzmann transport, 3 runs (16 atoms, 12 bands): from 19 s to 21 s (both of those: 210 irreducible k-points) on 4 vCPUs (AMD EPYC), summing to 61 s.", "Together these used 60 vCPU-minutes."]}}